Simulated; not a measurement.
{"formula": "RbCu2VS4", "space_group": "Ama2", "property": "band gap under pressure", "method": {"name": "r²SCAN, from cells of slightly less and more volume with the shape and atoms relaxed, at 0 K", "program": "dft", "known_error": "In our tests of r²SCAN on nine mostly stiff crystals without moments, the gap's dE/d ln V was on average 1.0 eV from the measured one and its dE/dP 7 meV per GPa, though a soft crystal's error per GPa can be many times that."}, "notes": ["The remaining notes are on the crystal's structure and ground state.", "r²SCAN puts Cu's and Ag's filled d levels too high, so such a compound's gap is typically 0.6 to 1.1 eV too narrow, and can close."], "caution": "Some of these results are doubtful; see the notes after them.", "values": {"gap_slope_with_pressure_meV_per_GPa": -2.2, "gap_slope_with_log_volume_eV": 0.05, "least_direct_gap_slope_with_log_volume_eV": -0.21, "hydrostatic_bulk_modulus_GPa": 23.5}, "structure": {"cell": {"a": 7.404, "b": 18.397, "c": 5.391}, "sites": [["Rb", "4b", 0.25, 0.1826, 0], ["Cu", "4a", 0, 0, 0.2629], ["Cu", "4b", 0.25, 0.396, 0.2464], ["V", "4b", 0.25, 0.3934, 0.7468], ["S", "4b", 0.25, 0.2991, 0.5096], ["S", "4b", 0.25, 0.4927, 0.5137], ["S", "8c", 0.0095, 0.3942, 0.9814]], "relaxed_in": "r²SCAN", "starting_structure": "a measured one from the Crystallography Open Database"}, "ground_state": {"method": "r²SCAN", "program": "dft", "energy_above_hull_meV_per_atom": 0, "band_gap_eV": 1.28, "magnetic_order": "none"}, "notes_on_the_results": {"notes": ["With 2% less and more volume (steps of 0.02 in ln V), and the shape and atoms relaxed, the pressure changes by +0.50 and −0.44 GPa, which is a bulk modulus of 23.5 GPa. Each 1% of volume changes a by 0.36%, b by 0.51% and c by 0.13%.", "The r²SCAN gap changes by −2 meV when squeezed and by 0 meV when stretched, so dE/d ln V is 0.05 eV and dE/dP is −2.2 meV per GPa. The two sides differ, so that slope is rough.", "The least direct gap changes by +4 meV when squeezed and by −5 meV when stretched, so its dE/d ln V is −0.21 eV and its dE/dP is 9.0 meV per GPa.", "A slope of under 1 eV in the volume is within the method's error, so even its sign is unsure."]}, "run_times": {"this_property": ["r²SCAN relaxation in a fixed cell, 6 runs (16 atoms, 135 k-points): from 16 s (1 step) to 55 s (5 steps) on 16 vCPUs (AMD EPYC), summing to 3.4 min.", "r²SCAN single point with band energies, 3 runs (16 atoms, bands at 19 k-points): from 27 s (24 k-points) to 32 s (36 k-points) on 4 vCPUs (AMD EPYC), summing to 87 s.", "Together these used 59 vCPU-minutes."]}}